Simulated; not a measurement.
{"material": "amorphous AlScO₃ on GaN", "family": "amorphous insulators on GaN and silicon carbide", "design": {"channel": "GaN", "host": "Sc", "guest": "Al", "share": 0.5, "nitrogen": 0}, "what": "one periodic stack of amorphous AlScO₃ and GaN(0001), with two interfaces", "formula": "Al24Ga120Sc24H18N120O81", "method": "Quenched from the melt with the learned potential PET-MAD, and partly relaxed in r²SCAN with the channel's inner planes held. The barriers use this stack's line-up, HSE06 edges for the channel, and dielectric-dependent PBE0 edges for the vibrating glass. The channel is two mirrored halves, whose backs are capped with hydrogen and face each other across a gap.", "check_against_measurements": {"summary": "Barriers for holes were compared with 18 photoemission values from three groups, mostly of simple oxides on GaN. A change of insulator within one group's values was 0.63 eV off, against 1.03 eV for predicting no change, but among the metal oxides alone it was hardly better than predicting no change. Barriers for electrons failed the same check (1.6 eV off, no better than no change), and oxynitrides, the interface's own dipole and the other properties are unchecked.", "properties": {"barrier for holes": {"bar": "missed, with an error in a change of 0.63 eV, where 0.5 was allowed and predicting no change gives 1.03", "least_change_taken_as_resolved": "0.65 eV"}}, "failed": {"barrier for electrons": "an error in a change of 1.63 eV, against a bar of 0.50 and 1.60 for predicting no change"}}, "known_limit": "Against 12 measured cases on GaN and SiC, ten of this method's conduction edges were within about 0.8 eV, as often high as low. MgO's was about 3 eV too low, and that of an oxide of Al and Ti 1.5 eV too high. So a change in the barrier for electrons between insulators was no better than predicting none.", "caveats": ["By our own rule, a cell is partly crystallised if its cations' strongest Bragg peak is over half a perfect crystal's. Glassy ones have 0.15 to 0.4 of it, and some lie between.", "The hybrid's gaps of these glasses can miss those of real films by about 2 eV either way. Silica's is 9.9 eV against a measured 8.9 (Afanas'ev and Stesmans, 2000), and MgO's barriers on GaN are 2.3 eV for holes and 0.1 for electrons, against a measured 1.2 and 2.8 (Supardan and colleagues, 2019)."], "against_photoemission": "This very pair wasn't compared. In the check's Al₂O₃ on GaN, the insulator's conduction edge over the channel's valence edge is 0.13 eV above the median of 3 series of measurements (whose values span 0.8 eV), and the barrier for holes is within 0.1 eV of the median of 2 series of measurements (whose values span 0.8 eV). In the check's Al₀.₆₄Ti₀.₃₆O₁.₆₈ on GaN, the insulator's conduction edge over the channel's valence edge is 1.55 eV above one group's measured value, and the barrier for holes is 0.66 eV above one group's measured value. This design may miss by another amount.", "quench_ps": 13.8, "partly_crystallised": false, "strongest_bragg_peak_of_the_cations": 0.283, "barriers_ev": {"electrons": 2.105, "holes": 1.271}, "r2scan_gap_at_one_k_point_ev": 2.237, "largest_force_left_ev_angstrom": 0.101, "structure_from_learned_potential": {"lattice_angstrom": [[9.567, 5.524, 0.0], [-9.567, 5.524, 0.0], [0.0, 0.0, 46.281]], "sites_fractional": [["Ga", 0.0036, 0.4989, 0.6073], ["Ga", 0.1702, 0.8308, 0.6032], ["Ga", 0.0001, 0.995, 0.6068], ["Ga", 0.1674, 0.3323, 0.6067], ["Ga", 0.3332, 0.6651, 0.6064], ["Ga", 0.3359, 0.1652, 0.6039], ["Ga", 0.5028, 0.5014, 0.6048], ["Ga", 0.6668, 0.8321, 0.6052], ["Ga", 0.5009, 0.9978, 0.6049], ["Ga", 0.6732, 0.3361, 0.606], ["Ga", 0.8374, 0.6668, 0.6071], ["Ga", 0.8367, 0.1608, 0.6083], ["N", 0.1672, 0.6622, 0.5917], ["N", 0.3356, 0.9984, 0.5907], ["N", 0.1659, 0.1641, 0.5932], ["N", 0.3344, 0.4989, 0.5923], ["N", 0.4998, 0.83, 0.5916], ["N", 0.5044, 0.3346, 0.5918], ["N", 0.6716, 0.6669, 0.5925], ["N", 0.8352, 0.9972, 0.5923], ["N", 0.6715, 0.1662, 0.5938], ["N", 0.8399, 0.5029, 0.5926], ["N", 0.0018, 0.8315, 0.592], ["N", 0.9987, 0.3304, 0.5932], ["Ga", 0.1665, 0.6652, 0.5498], ["Ga", 0.3338, 0.9998, 0.5491], ["Ga", 0.166, 0.1662, 0.5504], ["Ga", 0.3331, 0.4999, 0.5502], ["Ga", 0.4996, 0.8325, 0.5498], ["Ga", 0.5011, 0.3339, 0.5498], ["Ga", 0.6679, 0.6669, 0.5501], ["Ga", 0.8338, 0.0001, 0.5503], ["Ga", 0.668, 0.1668, 0.5507], ["Ga", 0.8348, 0.501, 0.5504], ["Ga", 0.9996, 0.8331, 0.55], ["Ga", 0.9995, 0.333, 0.5508], ["N", 0.0, 0.5, 0.5363], ["N", 0.1667, 0.8333, 0.5363], ["N", 0.0, 0.0, 0.5363], ["N", 0.1667, 0.3333, 0.5363], ["N", 0.3333, 0.6667, 0.5363], ["N", 0.3333, 0.1667, 0.5363], ["N", 0.5, 0.5, 0.5363], ["N", 0.6667, 0.8333, 0.5363], ["N", 0.5, 0.0, 0.5363], ["N", 0.6667, 0.3333, 0.5363], ["N", 0.8333, 0.6667, 0.5363], ["N", 0.8333, 0.1667, 0.5363], ["Ga", 0.0, 0.5, 0.494], ["Ga", 0.1667, 0.8333, 0.494], ["Ga", 0.0, 0.0, 0.494], ["Ga", 0.1667, 0.3333, 0.494], ["Ga", 0.3333, 0.6667, 0.494], ["Ga", 0.3333, 0.1667, 0.494], ["Ga", 0.5, 0.5, 0.494], ["Ga", 0.6667, 0.8333, 0.494], ["Ga", 0.5, 0.0, 0.494], ["Ga", 0.6667, 0.3333, 0.494], ["Ga", 0.8333, 0.6667, 0.494], ["Ga", 0.8333, 0.1667, 0.494], ["N", 0.1667, 0.6667, 0.4802], ["N", 0.3333, 1.0, 0.4802], ["N", 0.1667, 0.1667, 0.4802], ["N", 0.3333, 0.5, 0.4802], ["N", 0.5, 0.8333, 0.4802], ["N", 0.5, 0.3333, 0.4802], ["N", 0.6667, 0.6667, 0.4802], ["N", 0.8333, 1.0, 0.4802], ["N", 0.6667, 0.1667, 0.4802], ["N", 0.8333, 0.5, 0.4802], ["N", 0.0, 0.8333, 0.4802], ["N", 1.0, 0.3333, 0.4802], ["Ga", 0.1667, 0.6667, 0.4379], ["Ga", 0.3333, 1.0, 0.4379], ["Ga", 0.1667, 0.1667, 0.4379], ["Ga", 0.3333, 0.5, 0.4379], ["Ga", 0.5, 0.8333, 0.4379], ["Ga", 0.5, 0.3333, 0.4379], ["Ga", 0.6667, 0.6667, 0.4379], ["Ga", 0.8333, 1.0, 0.4379], ["Ga", 0.6667, 0.1667, 0.4379], ["Ga", 0.8333, 0.5, 0.4379], ["Ga", 0.0, 0.8333, 0.4379], ["Ga", 1.0, 0.3333, 0.4379], ["N", 0.0, 0.5, 0.4241], ["N", 0.1667, 0.8333, 0.4241], ["N", 0.0, 0.0, 0.4241], ["N", 0.1667, 0.3333, 0.4241], ["N", 0.3333, 0.6667, 0.4241], ["N", 0.3333, 0.1667, 0.4241], ["N", 0.5, 0.5, 0.4241], ["N", 0.6667, 0.8333, 0.4241], ["N", 0.5, 0.0, 0.4241], ["N", 0.6667, 0.3333, 0.4241], ["N", 0.8333, 0.6667, 0.4241], ["N", 0.8333, 0.1667, 0.4241], ["Ga", 0.0, 0.5, 0.3818], ["Ga", 0.1667, 0.8333, 0.3818], ["Ga", 0.0, 0.0, 0.3818], ["Ga", 0.1667, 0.3333, 0.3818], ["Ga", 0.3333, 0.6667, 0.3818], ["Ga", 0.3333, 0.1667, 0.3818], ["Ga", 0.5, 0.5, 0.3818], ["Ga", 0.6667, 0.8333, 0.3818], ["Ga", 0.5, 0.0, 0.3818], ["Ga", 0.6667, 0.3333, 0.3818], ["Ga", 0.8333, 0.6667, 0.3818], ["Ga", 0.8333, 0.1667, 0.3818], ["N", 0.1667, 0.6667, 0.3679], ["N", 0.3333, 1.0, 0.3679], ["N", 0.1667, 0.1667, 0.3679], ["N", 0.3333, 0.5, 0.3679], ["N", 0.5, 0.8333, 0.3679], ["N", 0.5, 0.3333, 0.3679], ["N", 0.6667, 0.6667, 0.3679], ["N", 0.8333, 1.0, 0.3679], ["N", 0.6667, 0.1667, 0.3679], ["N", 0.8333, 0.5, 0.3679], ["N", 0.0, 0.8333, 0.3679], ["N", 1.0, 0.3333, 0.3679], ["H", 0.3333, 1.0, 0.3459], ["H", 0.1667, 0.1667, 0.3459], ["H", 0.3333, 0.5, 0.3459], ["H", 0.5, 0.8333, 0.3459], ["H", 0.6667, 0.6667, 0.3459], ["H", 0.6667, 0.1667, 0.3459], ["H", 0.8333, 0.5, 0.3459], ["H", 0.0, 0.8333, 0.3459], ["H", 1.0, 0.3333, 0.3459], ["Ga", 0.9962, 0.4931, 0.0028], ["Ga", 0.1655, 0.8343, 0.9975], ["Ga", 0.995, 0.9963, 0.9995], ["Ga", 0.1623, 0.3281, 0.9972], ["Ga", 0.3253, 0.6623, 0.0002], ["Ga", 0.3366, 0.1718, 0.9975], ["Ga", 0.4941, 0.4982, 0.9988], ["Ga", 0.6554, 0.829, 0.0018], ["Ga", 0.4959, 0.9998, 0.0007], ["Ga", 0.6681, 0.3343, 0.0015], ["Ga", 0.8282, 0.6635, 0.0007], ["Ga", 0.8326, 0.1608, 0.0022], ["N", 0.1608, 0.6667, 0.0135], ["N", 0.3293, 0.0018, 0.0129], ["N", 0.166, 0.1634, 0.0122], ["N", 0.3255, 0.496, 0.0132], ["N", 0.491, 0.8312, 0.0147], ["N", 0.5005, 0.3334, 0.0135], ["N", 0.6605, 0.6638, 0.0141], ["N", 0.8269, 0.9928, 0.0149], ["N", 0.6646, 0.1643, 0.0138], ["N", 0.8329, 0.5006, 0.0152], ["N", 0.9984, 0.831, 0.0127], ["N", 0.9995, 0.3281, 0.0151], ["Ga", 0.1664, 0.6676, 0.0559], ["Ga", 0.3323, 0.0005, 0.0554], ["Ga", 0.1671, 0.1667, 0.055], ["Ga", 0.3319, 0.4991, 0.0554], ["Ga", 0.4987, 0.833, 0.0565], ["Ga", 0.4995, 0.3331, 0.0557], ["Ga", 0.6655, 0.6658, 0.0561], ["Ga", 0.8328, 0.9989, 0.0566], ["Ga", 0.6664, 0.1663, 0.0562], ["Ga", 0.8334, 0.5004, 0.0568], ["Ga", 0.0004, 0.8332, 0.0554], ["Ga", 0.0011, 0.3327, 0.0566], ["N", 0.0, 0.5, 0.0699], ["N", 0.1667, 0.8333, 0.0699], ["N", 0.0, 0.0, 0.0699], ["N", 0.1667, 0.3333, 0.0699], ["N", 0.3333, 0.6667, 0.0699], ["N", 0.3333, 0.1667, 0.0699], ["N", 0.5, 0.5, 0.0699], ["N", 0.6667, 0.8333, 0.0699], ["N", 0.5, 0.0, 0.0699], ["N", 0.6667, 0.3333, 0.0699], ["N", 0.8333, 0.6667, 0.0699], ["N", 0.8333, 0.1667, 0.0699], ["Ga", 0.0, 0.5, 0.1122], ["Ga", 0.1667, 0.8333, 0.1122], ["Ga", 0.0, 0.0, 0.1122], ["Ga", 0.1667, 0.3333, 0.1122], ["Ga", 0.3333, 0.6667, 0.1122], ["Ga", 0.3333, 0.1667, 0.1122], ["Ga", 0.5, 0.5, 0.1122], ["Ga", 0.6667, 0.8333, 0.1122], ["Ga", 0.5, 0.0, 0.1122], ["Ga", 0.6667, 0.3333, 0.1122], ["Ga", 0.8333, 0.6667, 0.1122], ["Ga", 0.8333, 0.1667, 0.1122], ["N", 0.1667, 0.6667, 0.1261], ["N", 0.3333, 1.0, 0.1261], ["N", 0.1667, 0.1667, 0.1261], ["N", 0.3333, 0.5, 0.1261], ["N", 0.5, 0.8333, 0.1261], ["N", 0.5, 0.3333, 0.1261], ["N", 0.6667, 0.6667, 0.1261], ["N", 0.8333, 1.0, 0.1261], ["N", 0.6667, 0.1667, 0.1261], ["N", 0.8333, 0.5, 0.1261], ["N", 0.0, 0.8333, 0.1261], ["N", 1.0, 0.3333, 0.1261], ["Ga", 0.1667, 0.6667, 0.1684], ["Ga", 0.3333, 1.0, 0.1684], ["Ga", 0.1667, 0.1667, 0.1684], ["Ga", 0.3333, 0.5, 0.1684], ["Ga", 0.5, 0.8333, 0.1684], ["Ga", 0.5, 0.3333, 0.1684], ["Ga", 0.6667, 0.6667, 0.1684], ["Ga", 0.8333, 1.0, 0.1684], ["Ga", 0.6667, 0.1667, 0.1684], ["Ga", 0.8333, 0.5, 0.1684], ["Ga", 0.0, 0.8333, 0.1684], ["Ga", 1.0, 0.3333, 0.1684], ["N", 0.0, 0.5, 0.1822], ["N", 0.1667, 0.8333, 0.1822], ["N", 0.0, 0.0, 0.1822], ["N", 0.1667, 0.3333, 0.1822], ["N", 0.3333, 0.6667, 0.1822], ["N", 0.3333, 0.1667, 0.1822], ["N", 0.5, 0.5, 0.1822], ["N", 0.6667, 0.8333, 0.1822], ["N", 0.5, 0.0, 0.1822], ["N", 0.6667, 0.3333, 0.1822], ["N", 0.8333, 0.6667, 0.1822], ["N", 0.8333, 0.1667, 0.1822], ["Ga", 0.0, 0.5, 0.2245], ["Ga", 0.1667, 0.8333, 0.2245], ["Ga", 0.0, 0.0, 0.2245], ["Ga", 0.1667, 0.3333, 0.2245], ["Ga", 0.3333, 0.6667, 0.2245], ["Ga", 0.3333, 0.1667, 0.2245], ["Ga", 0.5, 0.5, 0.2245], ["Ga", 0.6667, 0.8333, 0.2245], ["Ga", 0.5, 0.0, 0.2245], ["Ga", 0.6667, 0.3333, 0.2245], ["Ga", 0.8333, 0.6667, 0.2245], ["Ga", 0.8333, 0.1667, 0.2245], ["N", 0.1667, 0.6667, 0.2383], ["N", 0.3333, 1.0, 0.2383], ["N", 0.1667, 0.1667, 0.2383], ["N", 0.3333, 0.5, 0.2383], ["N", 0.5, 0.8333, 0.2383], ["N", 0.5, 0.3333, 0.2383], ["N", 0.6667, 0.6667, 0.2383], ["N", 0.8333, 1.0, 0.2383], ["N", 0.6667, 0.1667, 0.2383], ["N", 0.8333, 0.5, 0.2383], ["N", 0.0, 0.8333, 0.2383], ["N", 1.0, 0.3333, 0.2383], ["H", 0.3333, 1.0, 0.2603], ["H", 0.1667, 0.1667, 0.2603], ["H", 0.3333, 0.5, 0.2603], ["H", 0.5, 0.8333, 0.2603], ["H", 0.6667, 0.6667, 0.2603], ["H", 0.6667, 0.1667, 0.2603], ["H", 0.8333, 0.5, 0.2603], ["H", 0.0, 0.8333, 0.2603], ["H", 1.0, 0.3333, 0.2603], ["O", 0.3315, 0.8214, 0.7926], ["O", 0.8828, 0.2666, 0.7648], ["Al", 0.6707, 0.1692, 0.7044], ["O", 0.0292, 0.6845, 0.6873], ["Al", 0.186, 0.3688, 0.9232], ["Al", 0.9317, 0.8907, 0.886], ["O", 0.0193, 0.2481, 0.9101], ["O", 0.0137, 0.1418, 0.6927], ["O", 0.7655, 0.4473, 0.8021], ["O", 0.8658, 0.1415, 0.6477], ["Al", 0.4467, 0.9391, 0.7653], ["Sc", 0.1795, 0.0152, 0.7671], ["O", 0.627, 0.2072, 0.7391], ["Al", 0.4513, 0.3547, 0.935], ["Sc", 0.3414, 0.0027, 0.6664], ["O", 0.07, 0.0263, 0.9047], ["Al", 0.1686, 0.1006, 0.8216], ["Sc", 0.7971, 0.8813, 0.8183], ["O", 0.3399, 0.9893, 0.7446], ["Al", 0.7593, 0.5068, 0.9394], ["Sc", 0.0903, 0.432, 0.763], ["Sc", 0.5045, 0.8417, 0.6698], ["Sc", 0.8811, 0.789, 0.7587], ["O", 0.3726, 0.1761, 0.9565], ["O", 0.4613, 0.4702, 0.961], ["Sc", 0.5381, 0.6776, 0.779], ["O", 0.8356, 0.6123, 0.7409], ["O", 0.6592, 0.832, 0.6452], ["O", 0.6483, 0.9972, 0.7014], ["Al", 0.9259, 0.1331, 0.7745], ["Al", 0.0264, 0.8256, 0.663], ["O", 0.9521, 0.9826, 0.9609], ["O", 0.0825, 0.7989, 0.7664], ["Sc", 0.237, 0.1352, 0.8856], ["O", 0.5093, 0.8333, 0.7471], ["O", 0.1867, 0.8473, 0.9565], ["O", 0.0345, 0.9345, 0.7329], ["Al", 0.4127, 0.9299, 0.8856], ["Sc", 0.9587, 0.3919, 0.8897], ["O", 0.0262, 0.9777, 0.7986], ["O", 0.3212, 0.6655, 0.6465], ["Al", 0.4723, 0.8245, 0.947], ["O", 0.1354, 0.2882, 0.9582], ["Al", 0.8783, 0.0092, 0.6689], ["O", 0.8038, 0.655, 0.9611], ["O", 0.8708, 0.9605, 0.8581], ["O", 0.82, 0.9744, 0.7547], ["O", 0.2174, 0.0167, 0.8473], ["O", 0.1102, 0.2642, 0.7718], ["O", 0.5883, 0.8173, 0.8127], ["O", 0.1729, 0.6486, 0.7461], ["O", 0.7481, 0.7113, 0.7933], ["O", 0.7981, 0.7428, 0.9039], ["O", 0.3626, 0.1626, 0.6428], ["Sc", 0.8406, 0.4952, 0.674], ["Sc", 0.6697, 0.6826, 0.6712], ["Al", 0.6899, 0.8851, 0.7269], ["O", 0.9787, 0.9543, 0.6469], ["Sc", 0.7797, 0.8182, 0.9409], ["O", 0.7161, 0.3569, 0.9623], ["Sc", 0.7101, 0.2584, 0.7781], ["O", 0.0546, 0.5195, 0.796], ["Al", 0.1723, 0.6511, 0.669], ["O", 0.0149, 0.5044, 0.6485], ["O", 0.0006, 0.7856, 0.8717], ["O", 0.508, 0.5099, 0.6452], ["O", 0.1606, 0.9689, 0.6874], ["O", 0.5217, 0.3939, 0.746], ["Al", 0.1178, 0.0809, 0.7094], ["O", 0.3314, 0.5304, 0.7577], ["O", 0.3119, 0.3213, 0.9103], ["Sc", 0.1375, 0.7981, 0.7237], ["O", 0.8472, 0.1708, 0.9623], ["O", 0.7169, 0.5908, 0.8458], ["O", 0.6149, 0.813, 0.9619], ["O", 0.9102, 0.5407, 0.9174], ["Al", 0.3388, 0.0074, 0.9435], ["O", 0.6145, 0.4353, 0.9168], ["Sc", 0.3395, 0.6596, 0.725], ["O", 0.787, 0.866, 0.6941], ["Sc", 0.4843, 0.9151, 0.8259], ["O", 0.1801, 0.5083, 0.6933], ["O", 0.6708, 0.514, 0.6925], ["O", 0.9188, 0.4948, 0.8579], ["Sc", 0.3372, 0.3493, 0.7704], ["O", 0.6934, 0.3734, 0.6449], ["O", 0.5687, 0.0164, 0.8641], ["Al", 0.9353, 0.5341, 0.8213], ["O", 0.4827, 0.9745, 0.6443], ["O", 0.2493, 0.1765, 0.7363], ["O", 0.1601, 0.5118, 0.9115], ["O", 0.4853, 0.6679, 0.6919], ["O", 0.0624, 0.7192, 0.8195], ["O", 0.3462, 0.0271, 0.905], ["Sc", 0.443, 0.2076, 0.7272], ["O", 0.9949, 0.4676, 0.9628], ["Al", 0.9566, 0.1422, 0.8453], ["Sc", 0.5084, 0.3347, 0.665], ["Sc", 0.1251, 0.6306, 0.9384], ["O", 0.8301, 0.3156, 0.6918], ["O", 0.4999, 0.4939, 0.7973], ["O", 0.3077, 0.8001, 0.6929], ["Sc", 0.0068, 0.3159, 0.6734], ["O", 0.6529, 0.7027, 0.7399], ["O", 0.5638, 0.0629, 0.7914], ["O", 0.1679, 0.348, 0.6461], ["O", 0.8524, 0.6812, 0.6486], ["Al", 0.1452, 0.8316, 0.8492], ["O", 0.783, 0.2587, 0.9124], ["O", 0.8088, 0.989, 0.9174], ["Sc", 0.3333, 0.4756, 0.6716], ["O", 0.1684, 0.8253, 0.6433], ["O", 0.4583, 0.8456, 0.9109], ["O", 0.8724, 0.0914, 0.8109], ["Al", 0.9582, 0.1228, 0.9392], ["O", 0.5121, 0.1664, 0.6894], ["O", 0.3691, 0.336, 0.6908], ["O", 0.4743, 0.9809, 0.9604], ["O", 0.315, 0.6797, 0.9604], ["O", 0.3045, 0.833, 0.8562], ["O", 0.1355, 0.2005, 0.8465], ["Al", 0.1495, 0.7077, 0.7862], ["Sc", 0.8192, 0.594, 0.8797], ["Al", 0.8378, 0.3126, 0.9481], ["O", 0.8787, 0.2229, 0.8623], ["Al", 0.6628, 0.5459, 0.7306], ["O", 0.2978, 0.178, 0.7945], ["Sc", 0.74, 0.0845, 0.8907], ["Al", 0.6704, 0.5403, 0.8107]]}, "structure_after_r2scan": {"lattice_angstrom": [[9.567, 5.524, 0.0], [-9.567, 5.524, 0.0], [0.0, 0.0, 46.281]], "sites_fractional": [["Ga", 0.0033, 0.4993, 0.6075], ["Ga", 0.1697, 0.831, 0.6033], ["Ga", 0.9995, 0.995, 0.6072], ["Ga", 0.1667, 0.3324, 0.6069], ["Ga", 0.3328, 0.6653, 0.6065], ["Ga", 0.3358, 0.1657, 0.6041], ["Ga", 0.5024, 0.5018, 0.605], ["Ga", 0.668, 0.8338, 0.6058], ["Ga", 0.5009, 0.9981, 0.6052], ["Ga", 0.6729, 0.3368, 0.6062], ["Ga", 0.8371, 0.6668, 0.6074], ["Ga", 0.8364, 0.1614, 0.6082], ["N", 0.1673, 0.6628, 0.5918], ["N", 0.3355, 0.9987, 0.5909], ["N", 0.1654, 0.1641, 0.5933], ["N", 0.334, 0.4992, 0.5924], ["N", 0.5006, 0.8304, 0.5921], ["N", 0.5042, 0.3352, 0.5919], ["N", 0.6716, 0.668, 0.5928], ["N", 0.8356, 0.9979, 0.5924], ["N", 0.6711, 0.1667, 0.5938], ["N", 0.8398, 0.5034, 0.5926], ["N", 0.0015, 0.8317, 0.5921], ["N", 0.9987, 0.3311, 0.5933], ["Ga", 0.1665, 0.6653, 0.5499], ["Ga", 0.3338, 0.9998, 0.5493], ["Ga", 0.1657, 0.1662, 0.5506], ["Ga", 0.3331, 0.5, 0.5503], ["Ga", 0.4998, 0.8325, 0.5501], ["Ga", 0.501, 0.334, 0.5499], ["Ga", 0.668, 0.6672, 0.5504], ["Ga", 0.8338, 0.0001, 0.5504], ["Ga", 0.6679, 0.167, 0.5508], ["Ga", 0.8349, 0.5012, 0.5505], ["Ga", 0.9995, 0.8331, 0.5501], ["Ga", 0.9994, 0.3331, 0.5508], ["N", 0.0, 0.5, 0.5363], ["N", 0.1667, 0.8333, 0.5363], ["N", 0.0, 0.0, 0.5363], ["N", 0.1667, 0.3333, 0.5363], ["N", 0.3333, 0.6667, 0.5363], ["N", 0.3333, 0.1667, 0.5363], ["N", 0.5, 0.5, 0.5363], ["N", 0.6667, 0.8333, 0.5363], ["N", 0.5, 0.0, 0.5363], ["N", 0.6667, 0.3333, 0.5363], ["N", 0.8333, 0.6667, 0.5363], ["N", 0.8333, 0.1667, 0.5363], ["Ga", 0.0, 0.5, 0.494], ["Ga", 0.1667, 0.8333, 0.494], ["Ga", 0.0, 0.0, 0.494], ["Ga", 0.1667, 0.3333, 0.494], ["Ga", 0.3333, 0.6667, 0.494], ["Ga", 0.3333, 0.1667, 0.494], ["Ga", 0.5, 0.5, 0.494], ["Ga", 0.6667, 0.8333, 0.494], ["Ga", 0.5, 0.0, 0.494], ["Ga", 0.6667, 0.3333, 0.494], ["Ga", 0.8333, 0.6667, 0.494], ["Ga", 0.8333, 0.1667, 0.494], ["N", 0.1667, 0.6667, 0.4802], ["N", 0.3333, 1.0, 0.4802], ["N", 0.1667, 0.1667, 0.4802], ["N", 0.3333, 0.5, 0.4802], ["N", 0.5, 0.8333, 0.4802], ["N", 0.5, 0.3333, 0.4802], ["N", 0.6667, 0.6667, 0.4802], ["N", 0.8333, 1.0, 0.4802], ["N", 0.6667, 0.1667, 0.4802], ["N", 0.8333, 0.5, 0.4802], ["N", 0.0, 0.8333, 0.4802], ["N", 1.0, 0.3333, 0.4802], ["Ga", 0.1667, 0.6667, 0.4379], ["Ga", 0.3333, 1.0, 0.4379], ["Ga", 0.1667, 0.1667, 0.4379], ["Ga", 0.3333, 0.5, 0.4379], ["Ga", 0.5, 0.8333, 0.4379], ["Ga", 0.5, 0.3333, 0.4379], ["Ga", 0.6667, 0.6667, 0.4379], ["Ga", 0.8333, 1.0, 0.4379], ["Ga", 0.6667, 0.1667, 0.4379], ["Ga", 0.8333, 0.5, 0.4379], ["Ga", 0.0, 0.8333, 0.4379], ["Ga", 1.0, 0.3333, 0.4379], ["N", 0.0, 0.5, 0.4241], ["N", 0.1667, 0.8333, 0.4241], ["N", 0.0, 0.0, 0.4241], ["N", 0.1667, 0.3333, 0.4241], ["N", 0.3333, 0.6667, 0.4241], ["N", 0.3333, 0.1667, 0.4241], ["N", 0.5, 0.5, 0.4241], ["N", 0.6667, 0.8333, 0.4241], ["N", 0.5, 0.0, 0.4241], ["N", 0.6667, 0.3333, 0.4241], ["N", 0.8333, 0.6667, 0.4241], ["N", 0.8333, 0.1667, 0.4241], ["Ga", 0.0, 0.5, 0.3818], ["Ga", 0.1667, 0.8333, 0.3818], ["Ga", 0.0, 0.0, 0.3818], ["Ga", 0.1667, 0.3333, 0.3818], ["Ga", 0.3333, 0.6667, 0.3818], ["Ga", 0.3333, 0.1667, 0.3818], ["Ga", 0.5, 0.5, 0.3818], ["Ga", 0.6667, 0.8333, 0.3818], ["Ga", 0.5, 0.0, 0.3818], ["Ga", 0.6667, 0.3333, 0.3818], ["Ga", 0.8333, 0.6667, 0.3818], ["Ga", 0.8333, 0.1667, 0.3818], ["N", 0.1667, 0.6667, 0.3679], ["N", 0.3333, 1.0, 0.3679], ["N", 0.1667, 0.1667, 0.3679], ["N", 0.3333, 0.5, 0.3679], ["N", 0.5, 0.8333, 0.3679], ["N", 0.5, 0.3333, 0.3679], ["N", 0.6667, 0.6667, 0.3679], ["N", 0.8333, 1.0, 0.3679], ["N", 0.6667, 0.1667, 0.3679], ["N", 0.8333, 0.5, 0.3679], ["N", 0.0, 0.8333, 0.3679], ["N", 1.0, 0.3333, 0.3679], ["H", 0.3333, 1.0, 0.3459], ["H", 0.1667, 0.1667, 0.3459], ["H", 0.3333, 0.5, 0.3459], ["H", 0.5, 0.8333, 0.3459], ["H", 0.6667, 0.6667, 0.3459], ["H", 0.6667, 0.1667, 0.3459], ["H", 0.8333, 0.5, 0.3459], ["H", 0.0, 0.8333, 0.3459], ["H", 1.0, 0.3333, 0.3459], ["Ga", 0.9983, 0.4965, 0.0033], ["Ga", 0.166, 0.8365, 0.9977], ["Ga", 0.9963, 0.0, 0.9992], ["Ga", 0.1633, 0.3314, 0.9975], ["Ga", 0.3281, 0.6665, 0.999], ["Ga", 0.3375, 0.1739, 0.9977], ["Ga", 0.4956, 0.5, 0.9987], ["Ga", 0.6573, 0.8314, 0.0014], ["Ga", 0.4966, 0.0022, 0.0008], ["Ga", 0.669, 0.3374, 0.0017], ["Ga", 0.8289, 0.6666, 0.0008], ["Ga", 0.8337, 0.1644, 0.0021], ["N", 0.164, 0.6698, 0.0133], ["N", 0.3301, 0.0038, 0.013], ["N", 0.1673, 0.1662, 0.0123], ["N", 0.3278, 0.5, 0.0127], ["N", 0.4928, 0.8338, 0.0144], ["N", 0.501, 0.3351, 0.0137], ["N", 0.6613, 0.6662, 0.0141], ["N", 0.8281, 0.996, 0.0146], ["N", 0.6655, 0.1671, 0.0138], ["N", 0.8343, 0.5038, 0.0153], ["N", 0.9993, 0.8342, 0.0126], ["N", 0.0005, 0.3306, 0.0154], ["Ga", 0.1672, 0.6682, 0.0557], ["Ga", 0.3323, 0.0008, 0.0554], ["Ga", 0.1672, 0.167, 0.055], ["Ga", 0.3321, 0.4997, 0.0551], ["Ga", 0.4987, 0.8331, 0.0563], ["Ga", 0.4995, 0.3334, 0.0558], ["Ga", 0.6654, 0.6661, 0.056], ["Ga", 0.8328, 0.9992, 0.0564], ["Ga", 0.6664, 0.1665, 0.0562], ["Ga", 0.8335, 0.5009, 0.0569], ["Ga", 0.0005, 0.8337, 0.0553], ["Ga", 0.0011, 0.3328, 0.0567], ["N", 0.0, 0.5, 0.0699], ["N", 0.1667, 0.8333, 0.0699], ["N", 0.0, 0.0, 0.0699], ["N", 0.1667, 0.3333, 0.0699], ["N", 0.3333, 0.6667, 0.0699], ["N", 0.3333, 0.1667, 0.0699], ["N", 0.5, 0.5, 0.0699], ["N", 0.6667, 0.8333, 0.0699], ["N", 0.5, 0.0, 0.0699], ["N", 0.6667, 0.3333, 0.0699], ["N", 0.8333, 0.6667, 0.0699], ["N", 0.8333, 0.1667, 0.0699], ["Ga", 0.0, 0.5, 0.1122], ["Ga", 0.1667, 0.8333, 0.1122], ["Ga", 0.0, 0.0, 0.1122], ["Ga", 0.1667, 0.3333, 0.1122], ["Ga", 0.3333, 0.6667, 0.1122], ["Ga", 0.3333, 0.1667, 0.1122], ["Ga", 0.5, 0.5, 0.1122], ["Ga", 0.6667, 0.8333, 0.1122], ["Ga", 0.5, 0.0, 0.1122], ["Ga", 0.6667, 0.3333, 0.1122], ["Ga", 0.8333, 0.6667, 0.1122], ["Ga", 0.8333, 0.1667, 0.1122], ["N", 0.1667, 0.6667, 0.1261], ["N", 0.3333, 1.0, 0.1261], ["N", 0.1667, 0.1667, 0.1261], ["N", 0.3333, 0.5, 0.1261], ["N", 0.5, 0.8333, 0.1261], ["N", 0.5, 0.3333, 0.1261], ["N", 0.6667, 0.6667, 0.1261], ["N", 0.8333, 1.0, 0.1261], ["N", 0.6667, 0.1667, 0.1261], ["N", 0.8333, 0.5, 0.1261], ["N", 0.0, 0.8333, 0.1261], ["N", 1.0, 0.3333, 0.1261], ["Ga", 0.1667, 0.6667, 0.1684], ["Ga", 0.3333, 1.0, 0.1684], ["Ga", 0.1667, 0.1667, 0.1684], ["Ga", 0.3333, 0.5, 0.1684], ["Ga", 0.5, 0.8333, 0.1684], ["Ga", 0.5, 0.3333, 0.1684], ["Ga", 0.6667, 0.6667, 0.1684], ["Ga", 0.8333, 1.0, 0.1684], ["Ga", 0.6667, 0.1667, 0.1684], ["Ga", 0.8333, 0.5, 0.1684], ["Ga", 0.0, 0.8333, 0.1684], ["Ga", 1.0, 0.3333, 0.1684], ["N", 0.0, 0.5, 0.1822], ["N", 0.1667, 0.8333, 0.1822], ["N", 0.0, 0.0, 0.1822], ["N", 0.1667, 0.3333, 0.1822], ["N", 0.3333, 0.6667, 0.1822], ["N", 0.3333, 0.1667, 0.1822], ["N", 0.5, 0.5, 0.1822], ["N", 0.6667, 0.8333, 0.1822], ["N", 0.5, 0.0, 0.1822], ["N", 0.6667, 0.3333, 0.1822], ["N", 0.8333, 0.6667, 0.1822], ["N", 0.8333, 0.1667, 0.1822], ["Ga", 0.0, 0.5, 0.2245], ["Ga", 0.1667, 0.8333, 0.2245], ["Ga", 0.0, 0.0, 0.2245], ["Ga", 0.1667, 0.3333, 0.2245], ["Ga", 0.3333, 0.6667, 0.2245], ["Ga", 0.3333, 0.1667, 0.2245], ["Ga", 0.5, 0.5, 0.2245], ["Ga", 0.6667, 0.8333, 0.2245], ["Ga", 0.5, 0.0, 0.2245], ["Ga", 0.6667, 0.3333, 0.2245], ["Ga", 0.8333, 0.6667, 0.2245], ["Ga", 0.8333, 0.1667, 0.2245], ["N", 0.1667, 0.6667, 0.2383], ["N", 0.3333, 1.0, 0.2383], ["N", 0.1667, 0.1667, 0.2383], ["N", 0.3333, 0.5, 0.2383], ["N", 0.5, 0.8333, 0.2383], ["N", 0.5, 0.3333, 0.2383], ["N", 0.6667, 0.6667, 0.2383], ["N", 0.8333, 1.0, 0.2383], ["N", 0.6667, 0.1667, 0.2383], ["N", 0.8333, 0.5, 0.2383], ["N", 0.0, 0.8333, 0.2383], ["N", 1.0, 0.3333, 0.2383], ["H", 0.3333, 1.0, 0.2603], ["H", 0.1667, 0.1667, 0.2603], ["H", 0.3333, 0.5, 0.2603], ["H", 0.5, 0.8333, 0.2603], ["H", 0.6667, 0.6667, 0.2603], ["H", 0.6667, 0.1667, 0.2603], ["H", 0.8333, 0.5, 0.2603], ["H", 0.0, 0.8333, 0.2603], ["H", 1.0, 0.3333, 0.2603], ["O", 0.3274, 0.82, 0.7921], ["O", 0.8793, 0.2658, 0.7639], ["Al", 0.6684, 0.1683, 0.7042], ["O", 0.0282, 0.6838, 0.6874], ["Al", 0.1895, 0.3712, 0.9236], ["Al", 0.9268, 0.8747, 0.8835], ["O", 0.0268, 0.2483, 0.9098], ["O", 0.0044, 0.1355, 0.6926], ["O", 0.7632, 0.4433, 0.8017], ["O", 0.8629, 0.1414, 0.6475], ["Al", 0.4437, 0.9375, 0.7647], ["Sc", 0.1735, 0.0115, 0.7669], ["O", 0.6212, 0.2022, 0.7387], ["Al", 0.4529, 0.3532, 0.9345], ["Sc", 0.3389, 0.0021, 0.6661], ["O", 0.0604, 0.0109, 0.9027], ["Al", 0.1599, 0.093, 0.8217], ["Sc", 0.7952, 0.8856, 0.8155], ["O", 0.3354, 0.986, 0.7442], ["Al", 0.7575, 0.5128, 0.9398], ["Sc", 0.0861, 0.4304, 0.762], ["Sc", 0.5041, 0.8427, 0.6703], ["Sc", 0.8773, 0.7794, 0.7592], ["O", 0.3729, 0.1773, 0.9566], ["O", 0.473, 0.4723, 0.9606], ["Sc", 0.5327, 0.6728, 0.7792], ["O", 0.828, 0.6019, 0.7418], ["O", 0.6684, 0.8411, 0.6462], ["O", 0.6492, 0.9973, 0.7013], ["Al", 0.923, 0.1346, 0.7745], ["Al", 0.0246, 0.8251, 0.663], ["O", 0.9548, 0.9908, 0.9606], ["O", 0.0788, 0.7953, 0.7663], ["Sc", 0.2265, 0.1313, 0.885], ["O", 0.5068, 0.8321, 0.7466], ["O", 0.1865, 0.8489, 0.9567], ["O", 0.0288, 0.9281, 0.7328], ["Al", 0.4092, 0.9334, 0.8847], ["Sc", 0.957, 0.3802, 0.8892], ["O", 0.0194, 0.9729, 0.7981], ["O", 0.3205, 0.6651, 0.6465], ["Al", 0.4811, 0.8348, 0.9462], ["O", 0.1383, 0.296, 0.9587], ["Al", 0.8658, 0.0016, 0.6683], ["O", 0.8055, 0.6617, 0.9612], ["O", 0.8672, 0.9457, 0.8558], ["O", 0.8139, 0.9708, 0.7564], ["O", 0.2079, 0.0066, 0.847], ["O", 0.1066, 0.2635, 0.7711], ["O", 0.5842, 0.8173, 0.8116], ["O", 0.1708, 0.6477, 0.7459], ["O", 0.7443, 0.7055, 0.7942], ["O", 0.7931, 0.7366, 0.9034], ["O", 0.3607, 0.1631, 0.6429], ["Sc", 0.8403, 0.4951, 0.6742], ["Sc", 0.6685, 0.6809, 0.6719], ["Al", 0.6882, 0.8829, 0.7276], ["O", 0.9747, 0.9522, 0.6471], ["Sc", 0.7854, 0.8247, 0.9398], ["O", 0.717, 0.3638, 0.9627], ["Sc", 0.706, 0.2568, 0.7775], ["O", 0.0522, 0.5148, 0.7956], ["Al", 0.1711, 0.65, 0.669], ["O", 0.014, 0.5051, 0.6485], ["O", 0.9915, 0.7667, 0.8709], ["O", 0.5072, 0.5117, 0.6453], ["O", 0.1576, 0.9676, 0.6874], ["O", 0.5159, 0.3874, 0.746], ["Al", 0.1089, 0.0748, 0.7093], ["O", 0.3282, 0.5286, 0.7576], ["O", 0.3115, 0.3185, 0.9106], ["Sc", 0.1379, 0.7989, 0.7237], ["O", 0.849, 0.1801, 0.9624], ["O", 0.6995, 0.5648, 0.8467], ["O", 0.6201, 0.8185, 0.9616], ["O", 0.9079, 0.5377, 0.9188], ["Al", 0.3373, 0.0087, 0.9437], ["O", 0.6168, 0.435, 0.9159], ["Sc", 0.338, 0.6576, 0.7249], ["O", 0.7839, 0.8619, 0.6952], ["Sc", 0.4803, 0.9145, 0.825], ["O", 0.1785, 0.5082, 0.6933], ["O", 0.6691, 0.5126, 0.6928], ["O", 0.9135, 0.4826, 0.8576], ["Sc", 0.3319, 0.3458, 0.7701], ["O", 0.6919, 0.3753, 0.6449], ["O", 0.5582, 0.0229, 0.8619], ["Al", 0.932, 0.5273, 0.8212], ["O", 0.4813, 0.9739, 0.6444], ["O", 0.2423, 0.1718, 0.7359], ["O", 0.1599, 0.5122, 0.9119], ["O", 0.4846, 0.668, 0.6917], ["O", 0.0586, 0.7121, 0.8192], ["O", 0.3412, 0.0244, 0.9052], ["Sc", 0.437, 0.2024, 0.7269], ["O", 0.9984, 0.4731, 0.9636], ["Al", 0.9473, 0.1308, 0.8468], ["Sc", 0.5072, 0.3351, 0.6652], ["Sc", 0.1218, 0.6308, 0.9379], ["O", 0.8279, 0.3147, 0.6918], ["O", 0.4954, 0.4891, 0.7969], ["O", 0.307, 0.7997, 0.6926], ["Sc", 0.0031, 0.3111, 0.6734], ["O", 0.6483, 0.6976, 0.7403], ["O", 0.5598, 0.0616, 0.7907], ["O", 0.1656, 0.3472, 0.6461], ["O", 0.8514, 0.6804, 0.6489], ["Al", 0.1389, 0.8219, 0.8491], ["O", 0.7833, 0.2589, 0.9131], ["O", 0.8052, 0.9941, 0.9177], ["Sc", 0.3315, 0.4763, 0.6712], ["O", 0.1667, 0.8251, 0.6434], ["O", 0.4907, 0.8784, 0.9099], ["O", 0.8738, 0.0978, 0.8112], ["Al", 0.954, 0.1281, 0.9392], ["O", 0.5101, 0.1656, 0.6891], ["O", 0.3687, 0.3385, 0.6908], ["O", 0.4745, 0.9847, 0.9604], ["O", 0.322, 0.6888, 0.959], ["O", 0.2966, 0.8236, 0.8575], ["O", 0.1273, 0.1911, 0.8473], ["Al", 0.1457, 0.7032, 0.7859], ["Sc", 0.8051, 0.5751, 0.88], ["Al", 0.8408, 0.3235, 0.9481], ["O", 0.8648, 0.2032, 0.8648], ["Al", 0.6569, 0.5399, 0.731], ["O", 0.2891, 0.1736, 0.7947], ["Sc", 0.7144, 0.0735, 0.8932], ["Al", 0.6646, 0.5327, 0.8108]]}, "definitions": "The barrier for holes is the channel's valence edge less the insulator's, and that for electrons is the insulator's conduction edge less the channel's. By our own rule, the glass's valence edge passes over one filled level for every 20 anions, which in oxides usually puts it 0.2 to 0.7 eV under the highest, and with nitrogen can put it further. Its conduction edge passes over up to as many empty levels that are spread over fewer than ten atoms.", "run_times": ["r²SCAN and HSE06 on the channel's crystal (4 atoms): 11 s on 16 vCPUs (Intel Xeon).", "melt, quench and vibrations of the glass with PET-MAD, 6 runs (115 atoms): 2,733 to 3,621 s each on 4 vCPUs (AMD EPYC).", "r²SCAN relaxation of the glass in the DFT code, 6 runs (115 atoms): 91 to 997 s each on 16 vCPUs (AMD EPYC, Intel Xeon).", "levels of the glass in the DFT code, once with HSE06 and twice with dielectric-dependent PBE0, 6 runs (115 atoms): 231 to 349 s each on 16 vCPUs (AMD EPYC, Intel Xeon).", "melt and quench of the insulator on the channel with PET-MAD, 10 runs (297 atoms): 709 to 1,213 s each on 16 vCPUs (AMD EPYC, Intel Xeon).", "r²SCAN relaxation of the stack in the DFT code, 10 runs (387 atoms): 383 to 1,516 s each on 16 vCPUs (AMD EPYC, Intel Xeon)."]}